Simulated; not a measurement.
{"subject": "Diffusion of one Pt adatom on monolayer MoS₂ under 3% of biaxial tension", "series": ["Adatoms on monolayer MoS₂ under 3% of biaxial tension, in which the adatom changes", "Pt adatoms on monolayer MoS₂, under strain, in which the biaxial strain changes"], "substrate": "The cell has Mo₁₆S₃₂ and one adatom, in 13.07 × 13.07 Å at 60°, and is 18.6 Å high. The sheet is free-standing, with no atom held, and its unstrained r²SCAN+rVV10 lattice constant is 3.172 Å. The clean slab was relaxed in each semilocal method, also from one random shake, which found nothing lower by over 0.02 eV.", "method": {"r²SCAN+rVV10": "Plane-wave PAW in the DFT code, with a cutoff of 570 eV (the middle of a smooth one), 2 × 2 k-points centred on Γ, Gaussian smearing of 0.01 eV extrapolated to zero, and a dipole correction. Spin is collinear, with a free moment. Each site and saddle is converged to 0.03 eV/Å on DFT's own forces, and each saddle's DFT curvature along its path is negative or nearly zero, unless a doubt says otherwise. Forces had an SCF tolerance of 1e-6 eV an atom, which is looser than the default. Each energy had the default, and the program's search for lower electronic states.", "rev-vdW-DF2": "Converged in the same way at its own lattice constant (-0.1%), with a cutoff of 420 eV. Its points began at r²SCAN+rVV10's, and it had no search of its own for other sites or paths.", "PBEsol": "Converged in the same way at its own lattice constant (-1.0%), with a cutoff of 420 eV. Its points began at r²SCAN+rVV10's, and it had no search of its own for other sites or paths.", "HSE06+D3(BJ)": "Single points on r²SCAN+rVV10's structures, at 420 eV, with the search for lower electronic states. D3 has its published weights, under which its coefficients can jump along a path, so the barriers are HSE06's without it. Only each route's highest saddle was repeated.", "search": "The learned potential PET-MAD-S v1.6.0 and then PET-OMAD-S v1.0.0, corrected to this case's 17 r²SCAN+rVV10 points, proposed the structures. From 6 unlike places it found 3 sites and traced 4 paths between sites. Exchange with the surface's atoms isn't covered. Every energy here is DFT's, but which sites a saddle joins, and the stability of each point in other directions, rest on that corrected potential.", "left_out": "The energies have no zero-point or thermal part, and no spin–orbit coupling. The cell is neutral, and the surface has no defects but those named."}, "known_errors": ["Against 87 measured barriers on flat faces, mostly of metals, r²SCAN+rVV10's median error is 26% (0.08 eV), more often too high than too low, which misses our mark of 20%. Between cases that share an adatom or a substrate and differ by over 0.1 eV, it has the right order in 169 of 186 pairs, with a mean error of 47% of the mean difference. The measurements have errors too, and those of different laboratories sometimes differ severalfold. Only 9 of them aren't on metals (Ge(001), Si(001), TiO2(110), graphene), and there the median error is 31% (0.09 eV), or 26% in PBEsol.", "Against 26 measured adsorption energies of metal atoms, nearly all on metals, r²SCAN+rVV10's median error is 26% (0.53 eV; always guessing the measured median gives 15%), and it binds too strongly in 21. That misses our mark of 10%.", "A harder search from other starts, begun on another potential, was made for 10 random cases of this sort. It changed 1 of 8 barriers by over 0.03 eV (+0.03 eV), and 1 more had a value in only one of the searches. Rearranged structures are only met by chance, and it met one over 0.1 eV below the usual search's lowest in none of those cases. In one its lowest site was 0.4 eV (15%) higher.", "In 5 random cases on sheets, a wider cell changed barriers by a mean of 0.01 eV (2% of their mean size) and at most 0.02 eV, and adsorption energies by a mean of 0.03 eV (1% of their mean size) and at most 0.08 eV. In 1 case the larger cell gave no barrier."], "meanings": "An adsorption energy is from the clean slab and the free atom, and is negative where the atom binds. A barrier for hopping is the highest saddle on the lowest route that was found from the adatom's lowest site to a copy of it, less that site's energy. A structure counts as rearranged, and not as a site, if an atom of the slab has left its place, or if the adatom lies over 2 Å below where it would touch the slab from above (by covalent radii).", "energies_eV": {"barrier for hopping, in the easiest direction": {"r²SCAN+rVV10": 0.669, "rev-vdW-DF2": 0.65, "PBEsol": 0.694, "HSE06": 0.662}, "adsorption energy": {"r²SCAN+rVV10": -3.325, "rev-vdW-DF2": -3.292, "PBEsol": -3.819, "HSE06+D3(BJ)": -3.189}}, "agreement_between_methods": ["The barrier for hopping spans 0.044 eV among these 4 methods, or 7% of their mean size.", "The adsorption energy spans 0.630 eV among these 4 methods, or 18% of their mean size.", "They agree on the sign of each energy that more than one of them gives."], "rates_per_second": {"about": "At 25, 100, 250 and 400 °C, for crossing one copy of that saddle from the site that its barrier counts from, by transition-state theory with no tunnelling or recrossing. Every method takes r²SCAN+rVV10's prefactors, which treat the adatom alone, on a held slab, as a quantum harmonic oscillator. The prefactors haven't been checked against measurements, and an error of 0.1 eV in a barrier changes a rate 49-fold at 25 °C and 5.6-fold at 400 °C.", "hopping, in the easiest direction": {"prefactor": "2.1e12, 2.1e12, 2.1e12, 2.1e12 (from vibrations of 2.5, 2.5 and 4.2 THz at the site, and 3.3 and 3.9 THz across the saddle)", "r²SCAN+rVV10": "1.0e1, 1.9e3, 7.5e5, 2.0e7", "rev-vdW-DF2": "2.2e1, 3.5e3, 1.1e6, 2.8e7", "PBEsol": "3.9e0, 8.9e2, 4.3e5, 1.3e7", "HSE06": "1.4e1, 2.4e3, 8.8e5, 2.3e7", "fastest_over_slowest": "5.5, 3.9, 2.7, 2.1"}}, "routes_in_r²SCAN+rVV10": {"barrier for hopping, in the easiest direction": "Routes of this height span the whole plane. On the corrected potential one of them has 2 moves, of 1.9 and 1.9 Å, and advances by (3.3, 0.0) Å."}, "sites_and_saddles_in_r²SCAN+rVV10": {"lowest site": {"place": "the site above Mo", "nearest_neighbours_A": "1 S at 2.29, 2 S at 2.30, 1 Mo at 2.67", "height_over_the_clean_slab's_outermost_atom_A": 1.17, "most_displaced_atom_of_the_slab": "S, by 0.15 Å", "adatom's_Bader_charge_e": 0.09, "adatom's_Hirshfeld_moment_muB": 0.0, "highest_filled_and_lowest_empty_level_at_the_sampled_k_points_from_the_vacuum_eV": {"r²SCAN+rVV10": [-5.6, -4.42], "HSE06+D3(BJ)": [-5.85, -4.28]}, "atoms_around_the_adatom_A": "Pt 0.00 0.00 0.00; S 1.75 1.01 -1.10; S 0.00 -2.02 -1.10; S -1.75 1.01 -1.10; Mo 0.00 0.00 -2.67; S 0.00 3.78 -1.18; S 3.28 -1.89 -1.18; S -3.28 -1.89 -1.18"}, "saddle of the hop": {"energy_over_the_lowest_site_eV": 0.669, "place": "0.4 Å from a hexagon's centre", "nearest_neighbours_A": "2 S at 2.21, 1 S at 2.55, 1 Mo at 3.00", "height_over_the_clean_slab's_outermost_atom_A": 1.19, "most_displaced_atom_of_the_slab": "S, by 0.22 Å", "adatom's_Bader_charge_e": 0.11, "adatom's_Hirshfeld_moment_muB": 0.0, "highest_filled_and_lowest_empty_level_at_the_sampled_k_points_from_the_vacuum_eV": {"r²SCAN+rVV10": [-5.75, -4.54], "HSE06+D3(BJ)": [-6.0, -4.39]}, "adatom's_rough_share_of_the_motion_along_the_path": 0.88, "atoms_around_the_adatom_A": "Pt 0.00 0.00 0.00; S -0.47 1.85 -1.11; S 1.37 -1.33 -1.11; S -1.98 -1.14 -1.14; Mo 1.27 0.73 -2.61; Mo -1.99 0.78 -2.68; Mo -0.32 -2.12 -2.68; S 2.94 1.70 -1.15; S -3.64 1.71 -1.19; S -0.34 -4.01 -1.19"}, "other site 1": {"energy_over_the_lowest_site_eV": 0.534, "place": "a hexagon's centre", "nearest_neighbours_A": "3 S at 2.23, 3 Mo at 2.92", "height_over_the_clean_slab's_outermost_atom_A": 0.79, "most_displaced_atom_of_the_slab": "S, by 0.29 Å", "adatom's_Bader_charge_e": 0.02, "adatom's_Hirshfeld_moment_muB": 0.0, "highest_filled_and_lowest_empty_level_at_the_sampled_k_points_from_the_vacuum_eV": {"r²SCAN+rVV10": [-5.87, -4.55]}, "atoms_around_the_adatom_A": "Pt 0.00 0.00 0.00; S -1.85 -1.07 -0.63; S 0.00 2.14 -0.63; S 1.85 -1.07 -0.63; Mo 0.00 -1.92 -2.20; Mo -1.66 0.96 -2.20; Mo 1.66 0.96 -2.20; S 0.00 -3.83 -0.76; S -3.32 1.92 -0.76; S 3.32 1.92 -0.76; S -1.60 -0.93 -3.73; S 1.60 -0.93 -3.73; S 0.00 1.85 -3.73"}}, "clean_surface": {"band_edges_on_a_Γ_centred_3x3_mesh_from_the_vacuum_eV": {"r²SCAN+rVV10": [-5.96, -4.88], "HSE06+D3(BJ)": [-6.21, -4.76]}, "the_same_at_the_k_points_of_the_adatom's_runs,_which_can_miss_the_edges": {"r²SCAN+rVV10": [-5.96, -4.68], "HSE06+D3(BJ)": [-6.21, -4.53]}}, "free_atom": {"moment_muB": {"r²SCAN+rVV10": 2.0, "rev-vdW-DF2": 2.0, "PBEsol": 2.0, "HSE06+D3(BJ)": 2.0}, "has_fractional_occupations_in": ["rev-vdW-DF2", "PBEsol"]}, "run_times": ["r²SCAN+rVV10 scan of a sheet's lattice constant in the DFT code (3 atoms): 13 s on 8 vCPUs (AMD EPYC).", "r²SCAN+rVV10 relaxation of a clean slab (48 atoms): 144 s on 16 vCPUs (AMD EPYC).", "search for sites and paths on the learned potential PET-MAD-S v1.6.0 (49 atoms): 66 s on 8 vCPUs (AMD EPYC).", "r²SCAN+rVV10 single points that steer the search in the DFT code, 5 runs (49 atoms): 80 to 198 s each on 16 vCPUs (AMD EPYC, Intel Xeon).", "search for sites and paths on the learned potential PET-OMAD-S v1.0.0, corrected to the DFT points so far, 4 runs (49 atoms): 77 to 251 s each on 8 vCPUs (AMD EPYC).", "r²SCAN+rVV10 points that settle a minimum, and its search for lower states, in the DFT code, 2 runs (49 atoms): 307 to 870 s each on 16 vCPUs (Intel Xeon).", "r²SCAN+rVV10 points that settle a saddle, and its search for lower states, in the DFT code (49 atoms): 295 s on 16 vCPUs (AMD EPYC).", "r²SCAN+rVV10 single point of a clean slab, with the search for lower states, in the DFT code (48 atoms): 192 s on 16 vCPUs (AMD EPYC).", "r²SCAN+rVV10 states of a free atom in the DFT code (1 atoms): 323 s on 8 vCPUs (AMD EPYC).", "r²SCAN+rVV10 single point of a clean slab, for its band edges, in the DFT code (48 atoms): 10 s on 32 vCPUs (AMD EPYC).", "r²SCAN+rVV10 single points for the adatom's vibrations in the DFT code, 2 runs (49 atoms): 176 to 256 s each on 16 vCPUs (AMD EPYC 9755, Intel Xeon).", "rev-vdW-DF2 scan of a sheet's lattice constant in the DFT code (3 atoms): 16 s on 8 vCPUs (AMD EPYC).", "rev-vdW-DF2 relaxation of a clean slab, 2 runs (48 atoms): 19 to 127 s each on 16 vCPUs (AMD EPYC 9755, Intel Xeon 6975P-C).", "rev-vdW-DF2 single point of a clean slab, with the search for lower states, in the DFT code (48 atoms): 40 s on 16 vCPUs (AMD EPYC).", "rev-vdW-DF2 states of a free atom in the DFT code (1 atoms): 41 s on 8 vCPUs (AMD EPYC).", "rev-vdW-DF2 points that settle a minimum, and its search for lower states, in the DFT code (49 atoms): 114 s on 16 vCPUs (Intel Xeon).", "rev-vdW-DF2 points that settle a saddle, and its search for lower states, in the DFT code (49 atoms): 209 s on 16 vCPUs (Intel Xeon).", "PBEsol scan of a sheet's lattice constant in the DFT code (3 atoms): 12 s on 8 vCPUs (AMD EPYC).", "PBEsol relaxation of a clean slab, 2 runs (48 atoms): 16 to 60 s each on 16 vCPUs (AMD EPYC 9755, Intel Xeon).", "PBEsol single point of a clean slab, with the search for lower states, in the DFT code (48 atoms): 49 s on 16 vCPUs (AMD EPYC 9755).", "PBEsol states of a free atom in the DFT code (1 atoms): 16 s on 8 vCPUs (AMD EPYC).", "PBEsol points that settle a minimum, and its search for lower states, in the DFT code (49 atoms): 69 s on 16 vCPUs (Intel Xeon).", "PBEsol points that settle a saddle, and its search for lower states, in the DFT code (49 atoms): 320 s on 16 vCPUs (Intel Xeon).", "HSE06+D3(BJ) single point of a clean slab, with the search for lower states, in the DFT code (48 atoms): 27 s on one H100.", "HSE06+D3(BJ) states of a free atom in the DFT code (1 atoms): 63 s on 8 vCPUs (AMD EPYC).", "HSE06+D3(BJ) single point of a clean slab, for its band edges, in the DFT code (48 atoms): 8 s on one H100.", "HSE06+D3(BJ) single points, with the search for lower states, in the DFT code (49 atoms): 52 s on one H100."]}